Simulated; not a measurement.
{"formula": "Na2CoCl4", "space_group": "Pnma", "property": "electric field gradients and quadrupole couplings", "method": {"name": "r²SCAN+U (U = 2.3 eV on Co)", "program": "dft", "known_error": "In our tests on 74 crystals, none a known magnet or with a U, 83 quadrupole couplings lay typically 10% from the measured ones, but small ones can be far off, and in four salts with nearly degenerate d orbitals Fe's Mössbauer splittings were mostly 1.6 to 3 times too large."}, "notes": ["The gradients are for atoms at rest. Vzz is the tensor's principal value of largest size. A coupling is the size of eQVzz/h, for the isotope's tabulated quadrupole moment Q (Stone, IAEA, INDC(NDS)-0833, 2021). A site's number counts its element's sites in the structure's order.", "The gradients are those of the magnetic state, whose order, uneven filling of the orbitals or slight distortion can give a site a gradient or an asymmetry that the structure's symmetry forbids. Where it makes a site's atoms differ, the largest is given. An NQR line leaves out the hyperfine field of that order, which would split it.", "The remaining notes are on the crystal's structure and ground state.", "In our tests on five chlorides and bromides, the gap in r²SCAN with a U was up to 1.5 eV too narrow.", "r²SCAN+U can choose the wrong magnetic order, or give one to a crystal that really has none."], "caution": "Some of these results are doubtful; see the notes after them.", "structure": {"cell": {"a": 13.681, "b": 8.031, "c": 6.403}, "sites": [["Na", "4a", 0, 0, 0], ["Na", "4c", 0.2308, 0.25, 0.4912], ["Co", "4c", 0.4089, 0.25, 0.9102], ["Cl", "4c", 0.0631, 0.25, 0.7321], ["Cl", "4c", 0.4089, 0.25, 0.2646], ["Cl", "8d", 0.1658, 0.5247, 0.2598]], "relaxed_in": "r²SCAN+U (U = 2.3 eV on Co)", "starting_structure": "a calculated one from the Materials Project"}, "values": {"sites": {"Na1": {"Vzz_1e21_V_per_m2": -0.192, "asymmetry": 0.83, "isotope": "23Na", "quadrupole_coupling_size_MHz": 0.482, "highest_NQR_line_MHz": 0.267}, "Na2": {"Vzz_1e21_V_per_m2": 0.23, "asymmetry": 0.07, "isotope": "23Na", "quadrupole_coupling_size_MHz": 0.577, "highest_NQR_line_MHz": 0.289}, "Co": {"Vzz_1e21_V_per_m2": 0.5, "asymmetry": 0.69, "isotope": "59Co", "quadrupole_coupling_size_MHz": 5.13, "highest_NQR_line_MHz": 1.04}, "Cl1": {"Vzz_1e21_V_per_m2": 7.82, "asymmetry": 0.27, "Vzz_axis": "towards a neighbouring Co", "isotope": "35Cl", "quadrupole_coupling_size_MHz": 15.5, "highest_NQR_line_MHz": 7.82}, "Cl2": {"Vzz_1e21_V_per_m2": 9.16, "asymmetry": 0.08, "Vzz_axis": "along c (towards a neighbouring Co)", "isotope": "35Cl", "quadrupole_coupling_size_MHz": 18.1, "highest_NQR_line_MHz": 9.06}, "Cl3": {"Vzz_1e21_V_per_m2": 8.07, "asymmetry": 0.16, "Vzz_axis": "towards a neighbouring Co", "isotope": "35Cl", "quadrupole_coupling_size_MHz": 15.9, "highest_NQR_line_MHz": 8.0}}}, "ground_state": {"method": "r²SCAN+U", "program": "dft", "energy_above_hull_meV_per_atom": 6, "magnetic_order": "antiferromagnetic", "kind_of_order_is_decided_in_this_method": false}, "notes_on_the_results": {"notes": ["By Löwdin's projections, Cl1's p orbital along the axis of Vzz holds 1.82 electrons, and the two across it 1.94 each on average; Cl2's p orbital along the axis of Vzz holds 1.81 electrons, and the two across it 1.95 each on average; Cl3's p orbital along the axis of Vzz holds 1.81 electrons, and the two across it 1.94 each on average. These counts move charge from anions to cations, so they compare only between sites with like neighbours, and to about 0.03 electron. In our tests an imbalance of under 0.2 electron followed the gradient poorly.", "Where the asymmetry is near 1, Vzz's sign and axis say little.", "The remaining notes are on the crystal's structure and ground state.", "The magnetic order is undecided, since the lowest states are too close to rank with confidence.", "The gap depends on the order: in r²SCAN+U and on the same k-points, another state, with a net moment of 3.0 μB per formula unit, has a gap that is 0.11 eV narrower.", "The electrons with a U may settle in several states, and this is the lowest that a search found in this cell."]}, "run_times": {"this_property": ["r²SCAN+U single point with electric field gradients (28 atoms, 60 k-points, spin-polarised): 76 s on 16 vCPUs (AMD EPYC).", "r²SCAN+U single point (28 atoms, 60 k-points, spin-polarised): 87 s on 16 vCPUs (AMD EPYC).", "Together these used 43 vCPU-minutes."]}}